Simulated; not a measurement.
{"formula": "Sr2GeO4", "space_group": "P2_1/c", "property": "point defect", "of": {"defect": "F on O's site", "site": ["O", "4e", 0.1437, 0.1693, 0.1379]}, "method": {"name": "r²SCAN supercell at one k-point, searched from several starting structures in PBEsol, corrected for its size, and set against HSE06's band edges, with the energies of the states that are stable or nearly so from a larger supercell of 252 atoms", "program": "VASP 6.6.1, with our DFT code for the band edges and the permittivity, and pydefect 0.10.1 for the correction", "known_error": "Twenty donors' levels were 0.15 eV from measured ones on average, but the seven deeper than 0.1 eV were 0.4 off and the worst 1.4; formation energies were 0.5 eV off for Schottky and Frenkel pairs, nearly all in halides, and a like calculation of neutral oxygen vacancies was 0.8 eV off; those tests had no larger supercell."}, "notes": ["Only the nearest neighbours are listed, so longer bonds may be left out. An element's sites are numbered in the order in which the structure lists them. HSE06 often makes so wide a gap too narrow, by a few tenths of an eV or, in the widest, by over 2 eV, so levels may lie further from one edge or both than is given, and one just inside the true gap may be missed. The edges' error also passes into the formation energies of charged states, and of those with a shallow or localised carrier.", "The remaining notes are on the crystal's structure and ground state.", "The gap in r²SCAN is typically 20 to 30% too narrow, by our tests."], "caution": "Some of these results are doubtful; see the notes after them.", "structure": {"cell": {"a": 5.843, "b": 7.218, "c": 11.095, "beta": 116.92}, "sites": [["Sr", "4e", 0.0193, 0.0028, 0.3002], ["Sr", "4e", 0.2994, 0.6535, 0.571], ["Ge", "4e", 0.347, 0.217, 0.5821], ["O", "4e", 0.1437, 0.1693, 0.1379], ["O", "4e", 0.2653, 0.1709, 0.9253], ["O", "4e", 0.2754, 0.5176, 0.061], ["O", "4e", 0.3268, 0.7472, 0.3081]], "relaxed_in": "r²SCAN", "starting_structure": "a calculated one from the Materials Project"}, "values": {"host_band_gap_eV": 5.52, "stable_charges": [1, -1], "transition_levels": [{"charges": "+1/-1", "above_valence_band_eV": 3.86, "below_conduction_band_eV": 1.66}], "formation_energy_with_fermi_level_at_valence_band_top_eV": {"+1": -2.22, "0": 2.12, "-1": 5.5}, "formation_energy_with_fermi_level_in_mid_gap_eV": 0.54, "growth_for_these_energies": {"favours_the_defect": "most", "chemical_potentials_from_elements_at_0_K_eV": {"F": -4.55, "O": -3.0}, "in_equilibrium_with": ["elemental Ge", "solid SrF₂ from the Materials Project"]}, "capture_of_a_carrier": {"charge_before": -1, "captures": "hole", "zero_phonon_line_eV": 3.38, "relaxation_energy_eV": 1.43, "mean_phonon_energy_meV": 49, "huang_rhys_factor": 29.1, "classical_barrier_to_nonradiative_capture_eV": 0.66, "emission_peak_if_radiative_eV": 1.95, "emission_width_at_300_K_eV": 0.73}}, "ground_state": {"method": "r²SCAN", "program": "our DFT code", "energy_above_hull_meV_per_atom": 0, "magnetic_order": "none"}, "notes_on_the_results": {"notes": ["Charges from +1 to −1 were calculated, in a supercell of 112 atoms whose images lie 12.3 Å apart. There, at one mean-value k-point, away from Γ, VASP relaxed 37 defect structures with PBEsol, and then, with r²SCAN, the best at each charge that the defect held. A relaxation stops, often at its first step in the second functional, once it is predicted to gain under 4 meV more in the first or 8 meV in the second, and that gain is counted. One that runs out of steps may have up to 50 meV left. The size correction (after Kumagai and Oba) uses a static permittivity of 11.3 to 13.6 by axis. Each of three sites of O had its own search through the charges. The numbers here are for the site O1, on which the defect costs least in r²SCAN, to within 0.05 eV, at a charge of −1. Of the four sites that O has, only three were calculated.", "Aligned by the mean electrostatic potential, HSE06's valence-band top lies 0.80 eV below r²SCAN's, and its conduction-band bottom 0.21 eV above r²SCAN's, whose gap is 4.51 eV with the supercell's settings. Unless it is said below, a deep level stays put while those edges move, so its depth changes by that edge's shift.", "With r²SCAN, VASP also relaxed the states that are stable or nearly so in a larger supercell, of 252 atoms whose images lie 15.6 Å apart, and corrected them likewise. That changed their energies by +0.07 eV at +1, +0.01 eV at 0 and +0.06 eV at −1. The results include those changes, while the structures, the relaxation that follows a capture and any other state's energy are the first cell's. Counting from the valence-band top, the first cell alone gave (+1/−1) at 3.86 eV.", "The level (+1/−1) takes more than one electron at once (negative U), and there the charge 0 lies 0.48 eV higher.", "At a charge of +1, it has 4 Sr at 2.47 to 2.76 Å, 1 Ge at 2.81 Å and 2 O at 2.89 to 2.96 Å, where O had 1 Ge at 1.77 Å, 4 Sr at 2.53 to 2.79 Å and 2 O at 2.76 to 3.12 Å, and one Ge atom has moved 0.9 Å away from the defect's site. At a charge of −1, it has 3 Sr at 2.32 to 2.40 Å, 1 Ge at 2.63 Å and 2 O at 2.81 Å, where O had 1 Ge at 1.77 Å, 2 Sr at 2.53 to 2.58 Å and 1 O at 2.76 Å, and lies 0.6 Å off the site, and one O atom has moved 1.2 Å away from the defect's site.", "At a charge of −1 the defect can capture a hole from the valence-band top, which frees 3.38 eV. The atoms then move, by 3.9 amu^½ Å in mass-weighted distance, and give 1.43 eV to phonons, so the emission peaks at 1.95 eV. Of that relaxation, 0.34 eV is the correction for the cell's size, mostly for the ions' polarisation beyond it. The motion and its forces are only those within the cell. By the forces that set off that motion, the phonons' mean energy is 49 meV, and so the Huang–Rhys factor is 29. That makes the band 0.63 eV wide at half its height in the cold, and 0.73 eV at 300 K. The two states' parabolas cross 0.66 eV up, which is the classical barrier to capture without light. Any error in HSE06's gap passes into these energies. This capture is at the level (0/−1), 3.38 eV above the valence-band top and 2.14 eV below the conduction-band bottom. That isn't among the levels above, since the state at a charge of 0 misses being stable by 0.48 eV where it comes nearest. In that state, with one unpaired electron and 61% of the atoms' spin on one Ge and one O, it has 3 Sr at 2.39 to 2.50 Å, 1 Ge at 2.39 Å and 2 O at 2.78 to 2.90 Å, where O had 1 Ge at 1.77 Å, 2 Sr at 2.53 to 2.58 Å and 1 O at 2.76 Å, and lies 0.5 Å off the site, and one O atom has moved 0.8 Å away from the defect's site. Stiff modes rule the phonons' mean energy, so the Huang–Rhys factor is a lower bound. The hole is taken from its band's edge, though by this method it first traps itself in this crystal, by 1.14 eV, which would lower the zero-phonon line by as much. In our tests in GaN, this method's emission peaks were 0.15 to 0.9 eV too low.", "The levels on the other sites are only for information, and are from r²SCAN's energies in the first supercell, counted from HSE06's valence-band top. On O3 it costs 0.20 eV more in mid-gap, and has (+1/−1) at 3.88 eV. On O4 it costs 0.47 eV more in mid-gap, and has (+1/−1) at 3.79 eV.", "F₂ and O₂ are taken as no richer than at 1000 K and 1 bar, and all else is at 0 K. With the Fermi level less than 2.22 eV above the valence-band top, or less than 0.02 eV below the conduction-band bottom, its energy is below zero, so it would form until it had pushed the Fermi level back.", "Another form of this crystal is 1 meV per atom lower, so this one may be unstable to a distortion that this supercell can't hold."]}, "run_times": {"this_property": ["Our DFT code, r²SCAN single point (28 atoms, 24 k-points): 16 s on 4 vCPUs (AMD EPYC).", "Our DFT code, HSE06 single point with band energies (28 atoms, 18 k-points, bands at 7 k-points): 3.9 min on 16 vCPUs (AMD EPYC).", "Our DFT code, r²SCAN single point with band energies (28 atoms, 48 k-points, bands at 4 k-points): 10 s on 16 vCPUs (AMD EPYC).", "Our DFT code, r²SCAN DFPT Γ-point phonons, permittivity and Born charges with their ground state (28 atoms, 24 k-points, further k-points of its own for the field's response): 3.1 min on 4 vCPUs (Intel Xeon 6975P-C).", "pydefect, finite-size charge corrections, 37 runs: 2 to 4 s each on 4 vCPUs, summing to 97 s.", "Its runs, timed or not, include those on the perfect crystal, and any on an element, but not those behind its hull of competing phases."]}}